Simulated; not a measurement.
{"step": "CH2CHCH2* → CH2CCH2* + H*", "face": "IrSi(011)", "about": "Part of a network of reactions for the thermal atomic layer deposition of IrSi on itself. The slab was cut from the crystal at rev-vdW-DF2's lattice (a = 5.556, b = 3.295, c = 6.265 Å), and is 7.4 Å thick, with its lowest 50% of atoms held and Si outermost. In rev-vdW-DF2 it had the lowest surface energy, by only 1 to 3%, of 38 endings of 9 low-index faces that aren't polar, each in its smallest cell, at chemical potentials midway between those of the film's equilibria with its two neighbouring solids. In rev-vdW-DF2's tests of this slab with Cl, CO and an adatom, a finer k-mesh than the energies' moved an energy of adsorption by up to 0.03 eV (1.6%), and more held layers by 0.07 eV (4.1%), where the percentages are of those energies' mean size.", "method": "Plane-wave PAW DFT in our DFT code. rev-vdW-DF2 made the structures and vibrations, from starts that learned potentials proposed, and r²SCAN+rVV10, optB88-vdW and RPBE are single points on those structures. optB88-vdW is close kin to rev-vdW-DF2, so their agreement shows little, and RPBE has no dispersion, so it binds large fragments too weakly. A star marks what is adsorbed. Each fragment is alone in its cell on a clean face, where a film that grows is crowded and rough. Energies are electronic, with no zero-point energy unless they say so. The slab is Ir48Si48, with its lowest 48 atoms held, in a cell of 1.57 nm² by 25 Å, with a dipole correction. Its k-mesh is 2×2 shifted for structures and 2×2 shifted for energies, which are extrapolated from a Gaussian smearing of 0.2 eV. Each energy had a search for lower electronic states. rev-vdW-DF2's also tested for a magnet, and the other methods have spin only where it found one. Wavenumbers are with the slab held still, so by the reduced mass the stretch of a bond to one of its atoms is too low, by up to about half where that atom is much the lighter. Reactants and products are each at their lowest found, and apart, from runs that aren't among those timed here. Atoms count as bonded within 1.22 times the sum of their covalent radii plus 0.1 Å, and hollows of different stacking aren't told apart.", "search": "The learned potential PET-MAD began 18 scans and 40 guesses with the bonds half made, and refined the lowest, which it also tried at 24 other places. Another learned potential climbed from 32 copies of the lowest tops. DFT tried 3 of the lowest paths, and a lower one may exist. Moves between sites and conformers are taken to be faster than the step. One calculator jumped between all these structures, which is the likely cause of any warning on its trajectory's energy.", "known_errors": ["Against 15 barriers of small molecules on Ru, Rh, Ir and NiAl, derived from measurements (three are those of functionals that match molecular beams, one of them RPBE), the mean absolute error was 0.41 eV (46% of the mean size) in rev-vdW-DF2, 0.50 (55%) in r²SCAN+rVV10, 0.35 (39%) in optB88-vdW and 0.16 (18%) in RPBE. On average rev-vdW-DF2 put the 7 from the gas 0.56 eV (77%) too low, the 5 splittings on the surface 0.29 eV (31%) too low and the 3 recombinations 0.28 eV (22%) too high. In rev-vdW-DF2, 29 differences between them of over 0.2 eV (0.87 on average) were 58% off, and 86% had the right sign. So rev-vdW-DF2 missed our pass mark (0.2 eV and 25%, with differences under 50% off and 85% right in sign). RPBE met it. Trends between faces are barely tested. No measured case had a halogen, a precursor or a large ligand, or was on Mo or a silicide.", "A random 162 steps were searched again on PET-MAD alone, about three times as hard and from another seed. In rev-vdW-DF2 its top was over 0.1 eV lower (about 14% of a typical barrier) in 24, and that much higher in 11. Only 10 of the lower ones were converged saddles that lead to the products, and those were at most 0.5 eV lower.", "As a test of the program alone, VASP made r²SCAN+rVV10 single points on the same structures for 1099 steps of smaller fragments without spin. Its barriers differed from our DFT code's by a mean 0.004 eV (0.6% of their mean size), and by at most 0.03."], "outcome": "The top is a saddle that was converged on DFT's forces, with a negative curvature along its mode. DFT relaxations from its two sides gave the structures before and after it. Those could stop at 0.05 eV/Å, so either may be a shelf and no true minimum.", "top_above_the_reactants_eV": {"rev-vdW-DF2": 1.32, "r²SCAN+rVV10": 1.35, "optB88-vdW": 1.47, "RPBE": 1.41, "range": "0.15 eV, 11% of their mean size (0.15 eV without RPBE)"}, "reaction_energy_eV": {"rev-vdW-DF2": 0.58, "r²SCAN+rVV10": 0.42, "optB88-vdW": 0.73, "RPBE": 0.76, "range": "0.34 eV, 55% of their mean size (0.31 eV without RPBE)", "signs": "agree"}, "rates": {"about": "By transition-state theory, at kT/h over the highest in free energy of the top and the two sides, with no tunnelling, diffusion or count of equivalent paths. Where two fragments meet, a constant is per site, and is to be multiplied by both coverages. The adsorbate's atoms vibrate harmonically on a rigid slab, with imaginary modes and those under 50 cm⁻¹ raised to that, which understates the entropy of what is loosely bound.", "°C": [200, 300, 400], "forward": {"rev-vdW-DF2_zero_point_change_to_the_top_eV": -0.18, "rev-vdW-DF2_prefactor_over_the_top_at_300_°C_per_s": "9.8e+12", "log10_rate_constant_per_s": {"rev-vdW-DF2": [0.8, 3.0, 4.5], "r²SCAN+rVV10": [0.5, 2.7, 4.3], "optB88-vdW": [-0.8, 1.7, 3.5], "RPBE": [-0.1, 2.2, 3.9], "range": [1.6, 1.3, 1.0], "range_without_RPBE": [1.6, 1.3, 1.0]}}, "backward": {"rev-vdW-DF2_zero_point_change_to_the_top_eV": -0.08, "rev-vdW-DF2_prefactor_over_the_top_at_300_°C_per_s": "9.8e+12", "log10_rate_constant_per_s": {"rev-vdW-DF2": [5.9, 7.2, 8.1], "r²SCAN+rVV10": [3.9, 5.5, 6.7], "optB88-vdW": [6.0, 7.3, 8.1], "RPBE": [6.9, 8.0, 8.8], "range": [3.0, 2.5, 2.1], "range_without_RPBE": [2.1, 1.8, 1.4]}}}, "in_rev-vdW-DF2": {"apart": {"CH2CHCH2*": "C to 1 Si (×2); C to 1 Ir", "CH2CCH2*": "C to 1 Ir; C to 1 Ir and 1 Si; C to 1 Si", "H*": "H to 1 Ir"}, "along_the_path": {"before": {"eV_against_the_top_on_the_structures_mesh": -1.28, "parting_C4–H5_Å": 1.1, "bonded": "C to 1 Si (×2); C to 1 Ir"}, "top": {"eV_against_the_top_on_the_structures_mesh": 0.0, "parting_C4–H5_Å": 1.66, "bonded": "C to 1 Si (×2); C to 1 Ir; H to 1 Ir"}, "after": {"eV_against_the_top_on_the_structures_mesh": -0.57, "parting_C4–H5_Å": 2.84, "bonded": "C to 1 Si (×2); C to 1 Ir and 1 Si; H to 1 Ir"}}, "at_the_top": {"bonds_to_the_slab_Å": {"C1–Si(s)": [1.99], "C4–Ir(s)": [2.09], "H5–Ir(s)": [1.76], "C6–Si(s)": [2.0]}, "own_bonds_Å": {"C1–H2": 1.1, "C1–H3": 1.1, "C1–C4": 1.44, "C4–C6": 1.46, "C6–H7": 1.1, "C6–H8": 1.1}, "bader_charge_e": -0.93, "bader_charges_e": {"C1": -0.52, "H2": 0.07, "H3": 0.04, "C4": -0.15, "H5": 0.03, "C6": -0.5, "H7": 0.03, "H8": 0.07}, "work_function_eV": {"clean": 4.95, "with_it": 4.57}, "d_band_centre_of_the_bonded_atoms_when_clean_eV": -2.14, "largest_move_of_a_slab_atom_Å": 0.24, "wavenumbers_cm-1": "1088i 147 182 242 395 402 432 558 678 696 733 907 930 988 1005 1127 1251 1386 1400 1424 2940 2941 3008 3024", "structure_Å": "C1 0.00 0.00 1.84; H2 -0.48 0.99 1.77; H3 0.54 -0.13 2.79; C4 -0.83 -1.09 1.40; H5 -2.13 -0.42 0.61; C6 -0.76 -2.44 1.95; H7 -0.13 -2.55 2.85; H8 -1.75 -2.90 2.09; Si(s) 0.99 0.06 0.11; Ir(s) -1.16 -1.13 -0.67; Si(s) -0.29 -3.28 0.20"}}, "run_times": ["a search for a fragment's poses with the learned potential PET-MAD (104 atoms): 527 s on 16 vCPUs (Intel Xeon).", "a search for a step's saddles with the learned potential PET-MAD (104 atoms): 870 s on 16 vCPUs (Intel Xeon).", "rev-vdW-DF2 search for a saddle and its ends in our DFT code, with the learned potential PET-MAD choosing the steps, 2 runs (104 atoms): 555 to 1,504 s each on 16 vCPUs (AMD EPYC, Intel Xeon).", "rev-vdW-DF2 relaxation of a slab in our DFT code (96 atoms): 55 s on 16 vCPUs (AMD EPYC).", "rev-vdW-DF2 single point on a slab in our DFT code, with a search for lower electronic states, 3 runs (96 to 104 atoms): 29 to 266 s each on 16 vCPUs (AMD EPYC).", "r²SCAN+rVV10 single point on a slab in our DFT code, with a search for lower electronic states, 2 runs (96 to 104 atoms): 116 to 315 s each on 16 vCPUs (AMD EPYC, Intel Xeon).", "optB88-vdW single point on a slab in our DFT code, with a search for lower electronic states, 2 runs (96 to 104 atoms): 31 to 178 s each on 16 vCPUs (AMD EPYC, Intel Xeon).", "RPBE single point on a slab in our DFT code, with a search for lower electronic states, 2 runs (96 to 104 atoms): 21 to 27 s each on 16 vCPUs (AMD EPYC).", "searches for saddles and their ends with a learned potential, and not DFT (104 atoms): 17 s on one shared H100.", "rev-vdW-DF2 force constants of an adsorbate by finite differences in our DFT code, 2 runs (104 atoms): 476 to 863 s each on 16 vCPUs (AMD EPYC, Intel Xeon)."]}